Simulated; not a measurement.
{"formula": "Ca3HfTa3N8", "space_group": "R-3m", "property": "optical response and colour of a metal", "method": {"name": "r²SCAN", "program": "dft", "known_error": "In our tests on 21 metals, its reflectance near 633 nm missed the measured one by 4 percentage points in the median, but by 19 to 28 in copper, TiN and AuAl₂, and in an earlier test by 38 in VN."}, "notes": ["The spectrum is that of independent particles, without local fields or spin–orbit coupling. The free electrons' damping isn't calculated, but taken as 0.1 eV. The transitions between bands are smeared by 0.1 eV, and their lifetimes, which would smooth peaks and dips, are left out.", "A reflectance is a flat surface's at normal incidence, and the colour is that of its mirror reflection in daylight. They and ε are means over polarisations. The film is free-standing and has that mean ε, and the sunlight is AM1.5G. The sphere is far smaller than the wavelength, and a value for a range is a mean over photon energy.", "The lowest plasmon is taken as the first energy at which ε₁ rises through zero with an ε₂ under 2, or under 5 if that zero is sharp. The strongest peak of energy loss can lie far higher."], "structure": {"cell": {"a": 6.303, "c": 16.808}, "sites": [["Ca", "9d", 0.5, 0, 0.5], ["Hf", "3a", 0, 0, 0], ["Ta", "9e", 0.5, 0, 0], ["N", "6c", 0, 0, 0.2624], ["N", "18h", 0.1633, 0.8367, 0.6001]], "relaxed_in": "r²SCAN", "starting_structure": "a calculated one from the Alexandria database"}, "values": {"unscreened_plasma_energy_of_free_electrons_eV": 3.16, "least_unscreened_plasma_energy_over_polarisations_eV": 2.9, "polarisation_of_plasmon_and_onset": "across c", "lowest_plasmon_eV": 1.13, "interband_onset_eV": null, "width_of_clear_window_above_plasmon_eV": 0.03, "reflectance_percent": {"450 nm": 34, "550 nm": 24, "633 nm": 19, "650 nm": 18}, "permittivity_at_633_nm": {"ε1": 6.5, "ε2": 0.4}, "interband_ε2": {"0.5 eV": 10, "0.75 eV": 1.9, "1 eV": 0.54, "1.25 eV": 1.7, "1.5 eV": 0.53, "2 eV": 0.28, "3 eV": 9.6, "5 eV": 3.3}, "colour_CIELAB": {"L*": 56, "a*": -1, "b*": -14, "C*": 14}, "sunlight_absorbed_by_an_opaque_piece_percent": 69, "daylight_through_a_10_nm_film_percent": 78, "width_of_hyperbolic_range_eV": 0.0, "absorption_of_a_small_sphere_in_water_um2_per_um3": {"400 to 700 nm": 3.7, "700 to 1350 nm": 14}, "mean_interband_ε2_from_800_to_2500_nm": 1.9}, "ground_state": {"method": "r²SCAN", "program": "dft", "energy_above_hull_meV_per_atom": 58, "magnetic_order": "none"}, "notes_on_the_results": {"notes": ["The free electrons' plasma energy is 3.16 eV (3.3 across c and 2.9 along c). The plasmon is given for light polarised across c, where the crystal conducts best. With the transitions between bands, the lowest plasmon lies at 1.13 eV, where that polarisation's ε₁ rises through zero and ε₂, with the free electrons' part, is 1.5.", "Up to 8 eV, the mean ε₂ of the transitions between bands has local peaks of 1.8 at 1.3 eV and 11 at 3.2 eV. For light polarised across c, the ε₂ of the transitions between bands is already over 1 at 0.3 eV, the lowest energy that is looked at, so no onset is given. But it falls under 1 higher up. Counting only energies below 5 eV, it stays there longest from 1.41 eV, and that stretch ends at 2.44 eV. It stays under 1 from the plasmon up to 1.16 eV, which is a clear window of 0.03 eV, less than the transitions are smeared by.", "At 633 nm, depending on the polarisation, it reflects 21% across c and 14% along c, a contrast of 7 points.", "Between 0.5 and 5 eV, a small sphere of it in water absorbs with its most prominent peak at 1.00 eV, where its cross-section for each volume is 64 μm² per μm³ and ε is −3.5 + 1.6i for the polarisation that absorbs most. The sphere's plasmon needs ε₁ near −3.5 and a small ε₂.", "From 3.88 eV to 4.01 eV, ε₁ is negative for one polarisation and positive for another. But to count as hyperbolic it has to be larger in size than ε₂ in both, and no such range is 0.05 eV wide. Within that stretch it comes nearest at 3.96 eV, where ε is −0.18 + 7.1i across c and 6.2 + 4.3i along c."]}, "run_times": {"this_property": ["r²SCAN single point with independent-particle optics (15 atoms, 7×7×7 k-mesh, 166 bands, k·p interpolation between the k-points): 1.8 min on 4 vCPUs (AMD EPYC)."]}}